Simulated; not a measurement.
{"property": "binding energies and charge levels of a defect pair", "host": "monoclinic ZrO₂", "formula": "ZrO2", "space_group": "P2_1/c", "defect": "Ca on a site of Zr next to N on a site of O", "symbol": "Ca_Zr–N_O", "method": "The defects' values and the gaps are calculated by DFT, and not measured. The main ones are the hybrid HSE06's, with PBE0's and r²SCAN's beside them where those were obtained. The program is the DFT code, a plane-wave PAW code, at 420 eV, with one mean-value k-point in each supercell. In every functional the cell is held at r²SCAN's lattice, and the host's sites and the distances between them are r²SCAN's. At each charge r²SCAN relaxed many starts in the small cell (sites, bonds made or broken, spins and random moves), and the best of those in the main cell. HSE06 then relaxed the best few at the charges that might be stable, with further starts where a carrier might settle on one atom. PBE0, whose gap is wider, relaxed HSE06's lowest states again. Charged cells have Kumagai and Oba's correction (Phys. Rev. B 89, 195205), by our own code, with the static permittivity. Band edges are the perfect crystal's in the same functional, a hybrid's from a coarse mesh plus r²SCAN's change to a fine one, and they aren't shifted to the measured gap. A state of the pair counts only if its parts' own sites are within 1.33 times the shortest distance between such sites, or a guest that has left its site is itself that near. A charge that had seemed stable with them further apart had a second search, for nearest pairs alone. Some of the pair's states weren't run in PBE0 or the large cell. A hybrid's band edges have the atoms where its own relaxed perfect supercell has them. As a check of the size, r²SCAN's lowest structures were relaxed again in the large cell. There is no spin–orbit coupling, dispersion term or vibrational energy. Each run's spin is collinear and fixed. Open shells with no net spin were tried only on dangling bonds in a covalent crystal, or where some moments had turned over by themselves. Holes on separate anions were mostly tried only with parallel spins, so their net spin is undecided.", "known_error": "Against 60 measured levels of pairs, most of them in Si and none a deep one in an oxide, this method's HSE06 missed by 0.09 eV on average and by at most 0.42, so close levels or spins may be in the wrong order, and 14 of the 60 came out metastable or at or beyond a band's edge. Against 18 measured binding energies HSE06 missed by 0.21 eV on average and by at most 0.74, nearly always binding too strongly. Other functionals' values weren't checked against measurements. Levels in wide-gap oxides and nitrides are probably less sure, since they move with the share of exact exchange. The large cell moved about 95% of r²SCAN's levels and bindings by 0.09 eV or less, though it tends to move a layered host's further. Searching 61 defects again, with three times the random moves, found a lower state in HSE06 for 5 of them, by 0.2 to 0.5 eV, and at 7 of 183 stable charges.", "definitions": "The two parts are nearest neighbours of their kinds of site, and an interstitial lies beside its partner or on an atom beside it. A binding energy is the separate parts' energy less the pair's, so it's positive where they attract. At a fixed charge the parts share it in the cheapest way that their counted states allow, which may leave a hole (h⁺) or an electron (e⁻) to the crystal. At a given Fermi level each has its own stable charge, and electrons come and go at that level. A neutral defect is the lowest of its neutral state and its charged ones with their carriers given to the crystal, at the band's edge or self-trapped. Each charge has the lowest sites, shape and spin that were found for it, so a level may join states on unlike sites. Levels are thermodynamic. Stable charges, structures and unlabelled values are HSE06's. A level at or just beyond an edge is of a localised state, and may lie inside the real gap, above all where HSE06's is too narrow. Another functional's values are for the same charges, from its own valence band, and may lie outside its own gap. They're left out where no such state was obtained in it, or its lowest isn't counted. A state isn't counted if a carrier has over 30% of its weight spread on the far half of the atoms, so shallow, hydrogen-like levels are missing, and such a donor or acceptor shows as charged across the gap. Nor is one in which the host breaks down at an extreme charge, by joining its anions with more holes than the parts bring or by further atoms leaving their sites, though most that have a milder charge's shape do count, as do most pairs with v_O at +2. Such states weren't searched in full. Where a note says that a state is so much lower as another defect, with its parts further apart or in a distorted cell, that is before any charge correction. A state's energy is its cell's less the perfect cell's, with its electrons exchanged at the valence band's top and no reservoir for its atoms. Its nearest atoms are in Å from its middle. An atom's moment is the spin in its share of the cell, which can be a neighbour's dangling bond's. A small v is a vacancy.", "notes_with_values_in_HSE06_unless_they_name_another_method": ["Some of these results are doubtful; see the notes after them."], "band_gap_eV": {"HSE06": 5.29, "PBE0": 6.04, "r2SCAN": 4.16}, "binding_energies": {"at_fixed_charge": [{"reaction": "Ca_Zr(0) + N_O(+5) → Ca_Zr–N_O(+5)", "binding_eV": {"HSE06": 1.13, "PBE0": 1.12, "r2SCAN": 1.01, "r2SCAN_in_the_large_cell": 1.03}}, {"reaction": "Ca_Zr(0) + N_O(+3) → Ca_Zr–N_O(+3)", "binding_eV": {"HSE06": 2.62, "PBE0": 2.61, "r2SCAN": 2.53, "r2SCAN_in_the_large_cell": 2.54}}, {"reaction": "Ca_Zr(-2) + N_O(+4) → Ca_Zr–N_O(+2)", "binding_eV": {"HSE06": 2.28, "PBE0": 2.29, "r2SCAN": 2.28, "r2SCAN_in_the_large_cell": 2.3}}, {"reaction": "Ca_Zr(-2) + N_O(+3) → Ca_Zr–N_O(+1)", "binding_eV": {"HSE06": 2.08, "PBE0": 2.09, "r2SCAN": 2.1, "r2SCAN_in_the_large_cell": 2.15}}, {"reaction": "Ca_Zr(-2) + N_O(+2) → Ca_Zr–N_O(0)", "binding_eV": {"HSE06": 1.26, "PBE0": 1.27, "r2SCAN": 1.26, "r2SCAN_in_the_large_cell": 1.28}}, {"reaction": "Ca_Zr(-2) + N_O(-1) → Ca_Zr–N_O(-3)", "binding_eV": {"HSE06": -0.64, "PBE0": -0.64, "r2SCAN": -0.64, "r2SCAN_in_the_large_cell": -0.65}}], "by_fermi_level_in_HSE06": [{"fermi_level": "the host's own trapped hole's", "reaction": "Ca_Zr(0) + N_O(+5) → Ca_Zr–N_O(+5)", "doubt": "Undecided, since in HSE06 it would move by -1.3 eV with the rearranged states that aren't counted.", "binding_eV": {"HSE06": 1.13}}, {"fermi_level": "mid-gap", "reaction": "Ca_Zr(-2) + N_O(-1) → Ca_Zr–N_O(-3)", "binding_eV": {"HSE06": -0.64}}, {"fermi_level": "the conduction band's bottom", "reaction": "Ca_Zr(-2) + N_O(-1) → Ca_Zr–N_O(-3)", "binding_eV": {"HSE06": -0.64}}], "between_neutral_defects_in_HSE06": {"binding_eV": {"HSE06": 2.67}, "with_their_carriers_in_the_crystal": []}, "further_apart_in_r2SCAN": {"charge": -3, "about": "Some pairings beyond nearest neighbours, on the nearest pair's kinds of site, each relaxed once at its spin, with no search. A negative energy means that it's bound more strongly.", "pairings": [{"sites_apart_Å": 3.88, "energy_above_the_nearest_pair_eV": {"r2SCAN": -0.34}}, {"sites_apart_Å": 4.05, "energy_above_the_nearest_pair_eV": {"r2SCAN": -0.32}}, {"sites_apart_Å": 4.27, "energy_above_the_nearest_pair_eV": {"r2SCAN": -0.33}}, {"sites_apart_Å": 4.4, "energy_above_the_nearest_pair_eV": {"r2SCAN": -0.37}}, {"sites_apart_Å": 4.47, "energy_above_the_nearest_pair_eV": {"r2SCAN": -0.32}}, {"sites_apart_Å": 4.52, "energy_above_the_nearest_pair_eV": {"r2SCAN": -0.2}}, {"sites_apart_Å": 4.63, "energy_above_the_nearest_pair_eV": {"r2SCAN": -0.33}}, {"sites_apart_Å": 4.94, "energy_above_the_nearest_pair_eV": {"r2SCAN": -0.39}}]}}, "stable_charges_in_HSE06": [5, 3, 2, 1, 0, -3], "charge_transition_levels": [{"transition": "(+5/+3)", "above_valence_band_eV": {"HSE06": 0.54, "PBE0": 0.91, "r2SCAN": -0.31, "r2SCAN_in_the_large_cell": -0.31}, "below_conduction_band_in_HSE06_eV": 4.75}, {"transition": "(+3/+2)", "above_valence_band_eV": {"HSE06": 1.24, "PBE0": 1.61, "r2SCAN": 0.44, "r2SCAN_in_the_large_cell": 0.46}, "below_conduction_band_in_HSE06_eV": 4.04}, {"transition": "(+2/+1)", "above_valence_band_eV": {"HSE06": 1.87, "PBE0": 2.25, "r2SCAN": 0.96, "r2SCAN_in_the_large_cell": 0.93}, "below_conduction_band_in_HSE06_eV": 3.41}, {"transition": "(+1/0)", "above_valence_band_eV": {"HSE06": 2.17, "PBE0": 2.55, "r2SCAN": 1.41, "r2SCAN_in_the_large_cell": 1.41}, "below_conduction_band_in_HSE06_eV": 3.12}, {"transition": "(0/-3)", "above_valence_band_eV": {"HSE06": 2.48, "PBE0": 2.87, "r2SCAN": 1.69, "r2SCAN_in_the_large_cell": 1.7}, "below_conduction_band_in_HSE06_eV": 2.81}], "levels_of_metastable_charges_between": [{"transition": "(+5/+4)", "above_valence_band_eV": {"HSE06": 0.69, "r2SCAN": -0.11}, "below_conduction_band_in_HSE06_eV": 4.6}, {"transition": "(+4/+3)", "above_valence_band_eV": {"HSE06": 0.38, "r2SCAN": -0.51}, "below_conduction_band_in_HSE06_eV": 4.9}, {"transition": "(0/-1)", "above_valence_band_eV": {"HSE06": 2.6, "r2SCAN": 1.79}, "below_conduction_band_in_HSE06_eV": 2.69}, {"transition": "(-1/-2)", "above_valence_band_eV": {"HSE06": 2.53, "r2SCAN": 1.65}, "below_conduction_band_in_HSE06_eV": 2.76}, {"transition": "(-2/-3)", "above_valence_band_eV": {"HSE06": 2.31, "r2SCAN": 1.62}, "below_conduction_band_in_HSE06_eV": 2.97}], "parts_alone": {"Ca_Zr": {"stable_charges_in_HSE06": [0, -2], "charge_transition_levels": [{"transition": "(0/-2)", "above_valence_band_eV": {"HSE06": 1.29, "PBE0": 1.67, "r2SCAN": 0.49, "r2SCAN_in_the_large_cell": 0.5}, "below_conduction_band_in_HSE06_eV": 4.0}], "levels_of_metastable_charges_between": [{"transition": "(0/-1)", "above_valence_band_eV": {"HSE06": 1.7, "PBE0": 2.08, "r2SCAN": 0.75, "r2SCAN_in_the_large_cell": 0.77}, "below_conduction_band_in_HSE06_eV": 3.59}, {"transition": "(-1/-2)", "above_valence_band_eV": {"HSE06": 0.88, "PBE0": 1.26, "r2SCAN": 0.23, "r2SCAN_in_the_large_cell": 0.24}, "below_conduction_band_in_HSE06_eV": 4.41}]}, "N_O": {"stable_charges_in_HSE06": [5, 4, 2, -1], "charge_transition_levels": [{"transition": "(+5/+4)", "above_valence_band_eV": {"HSE06": 0.88, "PBE0": 1.25, "r2SCAN": 0.12, "r2SCAN_in_the_large_cell": 0.12}, "below_conduction_band_in_HSE06_eV": 4.41}, {"transition": "(+4/+2)", "above_valence_band_eV": {"HSE06": 1.51, "PBE0": 1.89, "r2SCAN": 0.67, "r2SCAN_in_the_large_cell": 0.66}, "below_conduction_band_in_HSE06_eV": 3.77}, {"transition": "(+2/-1)", "above_valence_band_eV": {"HSE06": 1.85, "PBE0": 2.23, "r2SCAN": 1.06, "r2SCAN_in_the_large_cell": 1.06}, "below_conduction_band_in_HSE06_eV": 3.44}], "levels_of_metastable_charges_between": [{"transition": "(+4/+3)", "above_valence_band_eV": {"HSE06": 1.68, "PBE0": 2.06, "r2SCAN": 0.79, "r2SCAN_in_the_large_cell": 0.78}, "below_conduction_band_in_HSE06_eV": 3.61}, {"transition": "(+3/+2)", "above_valence_band_eV": {"HSE06": 1.35, "PBE0": 1.73, "r2SCAN": 0.56, "r2SCAN_in_the_large_cell": 0.54}, "below_conduction_band_in_HSE06_eV": 3.94}, {"transition": "(+2/+1)", "above_valence_band_eV": {"HSE06": 1.97, "PBE0": 2.36, "r2SCAN": 1.24, "r2SCAN_in_the_large_cell": 1.23}, "below_conduction_band_in_HSE06_eV": 3.32}, {"transition": "(+1/0)", "above_valence_band_eV": {"HSE06": 2.02, "PBE0": 2.39, "r2SCAN": 1.06, "r2SCAN_in_the_large_cell": 1.08}, "below_conduction_band_in_HSE06_eV": 3.27}, {"transition": "(0/-1)", "above_valence_band_eV": {"HSE06": 1.55, "PBE0": 1.95, "r2SCAN": 0.86, "r2SCAN_in_the_large_cell": 0.87}, "below_conduction_band_in_HSE06_eV": 3.74}]}}, "states": [{"method": "HSE06", "charge": 5, "stable_for_fermi_levels_eV": [0.0, 0.54], "net_spin_μB": 0, "structure": "One Ca lies between the sites, with 5 O at 2.13 to 2.35 Å and 1 N at 2.80 Å. One N lies between the sites, with 3 O at 1.22 to 1.25 Å, 2 Zr at 2.78 Å and 1 Ca at 2.80 Å. A 7-fold site of Zr is empty, 1.41 Å from the Ca and 1.42 Å from the N. A 3-fold site of O is empty, 1.85 Å from the Ca and 2.97 Å from the N. The two empty sites are 2.05 Å apart. Those two atoms are 2.80 Å apart. Of the host's other atoms, these have drawn apart: Zr–O from 2.26 to 2.96 Å.", "energy_eV": {"HSE06": 2552.371}, "of_which_Kumagai_Oba_correction_eV": 1.642, "nearest_atoms": ["Ca -0.44 0.60 0.99", "N 0.85 0.22 -1.46", "O 1.03 1.42 -1.42", "O -0.23 -0.32 -1.78", "O 1.81 -0.55 -1.24", "O -1.52 1.57 -0.57", "O 1.19 1.95 1.39", "O 1.28 -0.85 1.53", "O -1.67 2.17 2.09", "Zr -2.75 -2.38 0.27", "O -1.18 -0.32 3.03", "Zr 0.02 -2.00 2.70", "O -1.74 -2.86 2.04", "O -1.29 -3.58 -0.49", "Zr 3.34 0.83 -2.51", "Zr 0.88 -2.11 -2.99", "O 2.37 -0.72 -3.73", "O -3.12 -0.78 -1.09", "O -3.59 -0.72 1.50"], "next_state_found": {"method": "HSE06", "higher_by_eV": {"HSE06": 0.12}, "net_spin_μB": 0, "structure": "One Ca lies between the sites, with 6 O at 2.14 to 2.67 Å and 1 N at 2.72 Å. One N lies between the sites, with 4 O at 1.32 to 1.37 Å, 2 Zr at 2.45 to 2.74 Å and 1 Ca at 2.72 Å. A 7-fold site of Zr is empty, 1.17 Å from the Ca and 1.99 Å from the N. A 3-fold site of O is empty, 1.76 Å from the Ca and 3.48 Å from the N. The two empty sites are 2.05 Å apart. Those two atoms are 2.72 Å apart."}}, {"method": "HSE06", "charge": 4, "stable_for_fermi_levels_eV": null, "net_spin_μB": 1, "structure": "One Ca lies between the sites, with 5 O at 2.13 to 2.39 Å and 1 N at 2.57 Å. One N lies between the sites, with 3 O at 1.30 to 1.33 Å, 1 Ca at 2.57 Å and 2 Zr at 2.78 to 2.80 Å. A 7-fold site of Zr is empty, 1.36 Å from the Ca and 1.23 Å from the N. A 3-fold site of O is empty, 1.83 Å from the Ca and 2.84 Å from the N. The two empty sites are 2.05 Å apart. Those two atoms are 2.57 Å apart. Its largest moments, in μB, are 0.45 on N, 0.18 on O, 0.18 on O and 0.12 on O.", "energy_eV": {"HSE06": 2553.058}, "of_which_Kumagai_Oba_correction_eV": 0.976}, {"method": "HSE06", "charge": 3, "stable_for_fermi_levels_eV": [0.54, 1.24], "net_spin_μB": 0, "structure": "One Ca lies on a 7-fold site of Zr, with 6 O at 2.15 to 2.35 Å. One N lies between the sites, with 2 O at 1.23 to 1.26 Å and 2 Zr at 2.49 to 2.73 Å. A 3-fold site of O is empty, 2.33 Å from the Ca and 2.23 Å from the N. Those two atoms are 3.07 Å apart. Of the host's other atoms, these have drawn apart: O–Zr from 2.16 to 2.96 Å.", "energy_eV": {"HSE06": 2553.441}, "of_which_Kumagai_Oba_correction_eV": 0.585, "nearest_atoms": ["Ca 0.60 1.24 0.92", "N -0.37 -1.56 0.14", "O -0.73 -0.65 0.86", "O -0.95 -2.65 0.43", "O 1.34 2.62 2.40", "O -1.38 2.06 0.43", "O 1.75 2.63 -0.41", "Zr 1.11 -1.37 -1.85", "O 1.98 -0.22 -0.29", "O 1.54 -0.15 2.57", "Zr -2.22 1.56 -1.35", "O -0.72 -2.39 -2.12", "O 0.10 -0.34 -3.37", "O 1.70 -2.82 -0.37", "O -0.73 2.75 -2.09", "Zr -2.78 -1.60 1.42", "O 1.16 -2.78 2.24", "O -2.65 -0.04 -2.68"], "next_state_found": {"method": "HSE06", "higher_by_eV": {"HSE06": 0.08}, "net_spin_μB": 0, "structure": "One Ca lies 0.43 Å from a 7-fold site of Zr, with 6 O at 2.15 to 2.36 Å and 1 N at 2.58 Å. One N lies between the sites, with 2 O at 1.24 to 1.25 Å, 2 Zr at 2.57 to 2.94 Å and 1 Ca at 2.58 Å. A 3-fold site of O is empty, 2.37 Å from the Ca and 3.12 Å from the N. Those two atoms are 2.58 Å apart."}}, {"method": "HSE06", "charge": 2, "stable_for_fermi_levels_eV": [1.24, 1.87], "net_spin_μB": 1, "structure": "One Ca lies on a 7-fold site of Zr, with 6 O at 2.17 to 2.37 Å and 1 N at 2.94 Å. One N lies between the sites, with 2 O at 1.32 to 1.37 Å, 2 Zr at 2.49 to 2.58 Å and 1 Ca at 2.94 Å. A 3-fold site of O is empty, 2.32 Å from the Ca and 2.19 Å from the N. Those two atoms are 2.94 Å apart. Its largest moments, in μB, are 0.64 on N, 0.18 on O and 0.11 on O.", "energy_eV": {"HSE06": 2554.684}, "of_which_Kumagai_Oba_correction_eV": 0.216, "nearest_atoms": ["Ca 0.60 1.18 0.91", "N -0.39 -1.49 0.16", "O -0.64 -0.74 1.22", "O -0.93 -2.72 0.40", "O 1.34 2.61 2.37", "O -1.35 2.06 0.39", "Zr 1.10 -1.37 -1.83", "O 1.75 2.62 -0.43", "O 2.03 -0.22 -0.30", "Zr -2.20 1.54 -1.38", "O 1.65 -0.15 2.57", "O 0.10 -0.34 -3.37", "O -0.68 -2.44 -2.18", "O 1.72 -2.82 -0.40", "Zr -2.67 -1.62 1.35", "O -0.72 2.75 -2.12", "O 1.21 -2.79 2.23", "O -2.64 -0.05 -2.71"], "next_state_found": {"method": "HSE06", "higher_by_eV": {"HSE06": 0.03}, "net_spin_μB": 1, "structure": "One N lies between the sites, with 2 O at 1.33 to 1.35 Å, 2 Zr at 2.40 to 2.60 Å and 1 Ca at 2.51 Å. One Ca lies 0.33 Å from a 7-fold site of Zr, with 6 O at 2.13 to 2.31 Å and 1 N at 2.51 Å. A 3-fold site of O is empty, 3.00 Å from the N and 2.19 Å from the Ca. Those two atoms are 2.51 Å apart. Its largest moments, in μB, are 0.60 on N, 0.16 on O and 0.13 on O."}}, {"method": "HSE06", "charge": 1, "stable_for_fermi_levels_eV": [1.87, 2.17], "net_spin_μB": 2, "structure": "One Ca lies 0.30 Å from a 7-fold site of Zr, with 6 O at 2.15 to 2.37 Å and 1 N at 2.46 Å. One N lies 0.89 Å from a 3-fold site of O, with 1 O at 1.24 Å, 2 Zr at 2.39 to 2.49 Å and 1 Ca at 2.46 Å. Those two atoms are 2.46 Å apart. Of the host's other atoms, these have drawn apart: Zr–O from 2.16 to 3.16 Å. Its largest moments, in μB, are 1.21 on N and 0.55 on O.", "energy_eV": {"HSE06": 2556.558}, "of_which_Kumagai_Oba_correction_eV": 0.02, "nearest_atoms": ["Ca 0.63 0.76 0.73", "N -0.63 -0.76 -0.73", "O -0.69 -1.12 0.45", "O 1.33 2.15 2.21", "O -1.36 1.63 0.27", "O 1.74 2.18 -0.61", "O 1.56 -0.61 2.37", "O 2.07 -0.67 -0.47", "Zr 1.10 -1.78 -2.04", "Zr -2.14 1.05 -1.53", "O -3.17 -0.65 -0.30", "O -0.70 -2.84 -2.30", "O -2.66 -0.51 -2.91", "O 0.12 -0.84 -3.65"], "next_state_found": {"method": "HSE06", "higher_by_eV": {"HSE06": 0.24}, "net_spin_μB": 0, "structure": "One Ca lies on a 7-fold site of Zr, with 6 O at 2.20 to 2.33 Å and 1 N at 2.73 Å. One O lies between the sites, with 1 N at 1.40 Å, 1 Zr at 2.14 Å, 1 Ca at 2.31 Å and 3 O at 2.34 to 2.65 Å. One N lies 0.96 Å from a 3-fold site of O, with 2 O at 1.40 to 1.48 Å, 2 Zr at 2.20 to 2.44 Å and 1 Ca at 2.73 Å. A 3-fold site of O is empty, 2.18 Å from the Ca, 1.12 Å from the O and 2.47 Å from the N."}}, {"method": "HSE06", "charge": 0, "stable_for_fermi_levels_eV": [2.17, 2.48], "net_spin_μB": 1, "structure": "One Ca lies on a 7-fold site of Zr, with 6 O at 2.18 to 2.37 Å and 1 N at 2.43 Å. One O lies between the sites, with 1 N at 1.35 Å, 2 Zr at 2.20 to 2.85 Å, 1 Ca at 2.30 Å and 2 O at 2.63 to 2.64 Å. One N lies 0.64 Å from a 3-fold site of O, with 1 O at 1.35 Å, 2 Zr at 2.22 to 2.25 Å and 1 Ca at 2.43 Å. A 3-fold site of O is empty, 2.23 Å from the Ca, 1.13 Å from the O and 2.38 Å from the N. Its largest moments, in μB, are 0.68 on N and 0.20 on O.", "energy_eV": {"HSE06": 2558.728}, "of_which_Kumagai_Oba_correction_eV": 0, "nearest_atoms": ["Ca 0.93 1.22 0.37", "O -0.34 -0.64 -0.09", "N -0.27 -0.07 -1.31", "Zr -2.15 -1.63 0.64", "O 1.65 2.65 1.85", "O -1.02 2.18 -0.05", "Zr 1.37 -1.21 -2.30", "Zr -1.75 1.53 -1.85", "O 2.07 2.68 -0.96", "Zr 0.51 -1.22 3.07", "O 1.90 -0.10 2.03", "O 2.48 -0.16 -0.78", "O -1.24 -2.14 2.49", "O -0.39 -2.33 -2.64", "O -0.94 -3.20 0.04", "O -2.86 -0.11 -0.67", "O -0.73 0.35 3.59", "O -2.34 0.00 -3.29", "O 0.47 -0.37 -4.06", "O 1.50 -2.71 1.73", "O -3.14 -0.04 1.94"], "next_state_found": {"method": "HSE06", "higher_by_eV": {"HSE06": 0.04}, "net_spin_μB": 1, "structure": "One N lies between the sites, with 1 O at 1.35 Å, 2 Zr at 2.27 to 2.44 Å and 1 Ca at 2.45 Å. One Ca lies on a 7-fold site of Zr, with 6 O at 2.20 to 2.39 Å and 1 N at 2.45 Å. A 3-fold site of O is empty, 1.61 Å from the N and 2.21 Å from the Ca. Those two atoms are 2.45 Å apart. Its largest moments, in μB, are 0.70 on N and 0.19 on O."}}, {"method": "HSE06", "charge": -1, "stable_for_fermi_levels_eV": null, "net_spin_μB": 0, "structure": "One Ca lies on a 7-fold site of Zr, with 6 O at 2.19 to 2.37 Å. One N lies between the sites, with 1 O at 1.49 Å and 3 Zr at 2.14 to 2.47 Å. A 3-fold site of O is empty, 2.28 Å from the Ca and 1.26 Å from the N. Those two atoms are 3.33 Å apart.", "energy_eV": {"HSE06": 2561.326}, "of_which_Kumagai_Oba_correction_eV": 0.13}, {"method": "HSE06", "charge": -2, "stable_for_fermi_levels_eV": null, "net_spin_μB": 1, "structure": "One N lies on a 4-fold site of O, with 3 Zr at 2.16 to 2.22 Å, 1 Ca at 2.51 Å and 4 O at 2.62 to 2.79 Å. One Ca lies on a 7-fold site of Zr, with 6 O at 2.19 to 2.37 Å and 1 N at 2.51 Å. Those two atoms are 2.51 Å apart. Its largest moments, in μB, are 0.83 on N.", "energy_eV": {"HSE06": 2563.854}, "of_which_Kumagai_Oba_correction_eV": 0.442}, {"method": "HSE06", "charge": -3, "stable_for_fermi_levels_eV": [2.48, 5.29], "net_spin_μB": 0, "structure": "One Ca lies on a 7-fold site of Zr, with 6 O at 2.22 to 2.43 Å and 1 N at 2.38 Å. One N lies on a 4-fold site of O, with 3 Zr at 2.04 to 2.12 Å, 1 Ca at 2.38 Å and 2 O at 2.55 to 2.59 Å. Those two atoms are 2.38 Å apart.", "energy_eV": {"HSE06": 2566.167}, "of_which_Kumagai_Oba_correction_eV": 0.878, "nearest_atoms": ["Ca -0.61 -0.81 0.62", "N 0.61 0.81 -0.62", "Zr -0.15 2.16 -1.96", "Zr 2.00 -0.40 -1.54", "Zr 1.60 1.72 1.01", "O -2.51 0.28 0.27", "O -1.84 -2.51 1.40", "O 0.13 0.72 2.17", "O -1.45 -1.60 -1.41", "O 1.06 -2.09 -0.45", "O 0.60 -1.99 2.36", "O 2.91 0.26 0.32", "O 0.97 3.35 -0.33", "O 0.93 0.62 -3.29"], "next_state_found": {"method": "HSE06", "higher_by_eV": {"HSE06": 0.08}, "net_spin_μB": 0, "structure": "One Ca lies on a 7-fold site of Zr, with 6 O at 2.22 to 2.44 Å and 1 N at 2.31 Å. One N lies on a 4-fold site of O, with 3 Zr at 2.05 to 2.11 Å, 1 Ca at 2.31 Å and 2 O at 2.52 to 2.64 Å. Those two atoms are 2.31 Å apart."}}], "search": {"charges_tried": [-5, -4, -3, -2, -1, 0, 1, 2, 3, 4, 5, 6, 7], "r2SCAN_relaxations_in_the_small_cell": 998, "r2SCAN_relaxations_in_the_main_cell": 116, "HSE06_relaxations": 68}, "host_crystal": {"lattice": "relaxed in r²SCAN", "primitive_cell_Å": ["5.1540 0.0000 -0.0098", "0.0000 5.2256 0.0000", "-0.8618 0.0000 5.2606"], "atoms_Å": ["Zr 0.9036 0.2201 1.5249", "Zr 3.3885 5.0055 3.7259", "Zr 3.8195 2.8328 1.0956", "Zr 0.4727 2.3927 4.1552", "O -0.1904 3.8812 2.7459", "O 4.4826 1.3444 2.5049", "O 4.0516 1.2684 5.1352", "O 0.2405 3.9572 0.1156", "O 1.6574 0.8734 3.4432", "O 2.6348 4.3522 1.8076", "O 2.2039 3.4861 4.4379", "O 2.0883 1.7394 0.8129"], "static_permittivity_in_r2SCAN_xx_yy_zz": [22.5, 21.0, 16.8], "supercells": {"small": {"atoms": 72, "nearest_image_Å": 9.6}, "main": {"atoms": 144, "nearest_image_Å": 12.5, "matrix": [[-1, -2, -1], [1, -2, 1], [-2, 1, 1]], "k_point": [0.23, -0.23, 0.208]}, "large": {"atoms": 288, "nearest_image_Å": 16}}}, "notes_on_the_results": {"notes_with_values_in_HSE06_unless_they_name_another_method": ["The perfect crystal may itself gain by joining two O atoms where the Fermi level is near the valence band, so values there may be those of a metastable host.", "Ca_Zr–N_O(+5) fits a point charge poorly, so its correction may be off by 0.2 eV, by a rough estimate.", "Ca_Zr–N_O(0) has more of the host's atoms off their sites than at -3, so its further carriers may be held by the rearranged host as much as by the defect.", "Ca_Zr–N_O(-1) was, in r²SCAN, 0.29 eV lower with its parts further apart, which isn't counted.", "Ca_Zr–N_O(-1) was, in HSE06, 0.30 eV lower with its parts further apart, which isn't counted.", "Ca_Zr(0) has more of the host's atoms off their sites than at -2, so its further carriers may be held by the rearranged host as much as by the defect.", "Ca_Zr(+1) has a state in which atoms of the host have joined or left their sites to take the further holes, which isn't counted. It would lie under the less positive charges for a Fermi level below 0.89 eV.", "Ca_Zr(+2) has a state in which atoms of the host have joined or left their sites to take the further holes, which isn't counted. It would lie under the less positive charges for a Fermi level below 0.87 eV.", "N_O(+3) has another spin within 0.1 eV, so its spin is undecided.", "N_O(+3) has more of the host's atoms off their sites than at -1, so its further carriers may be held by the rearranged host as much as by the defect.", "In HSE06 the host traps a hole by itself, 0.21 eV from the band's edge, so a further one that a defect holds no more than 0.05 eV deeper isn't counted."]}, "run_times": ["search of many r²SCAN relaxations, four at a time, in the small cell, 17 runs (72 atoms): 862 to 3,201 s each on 16 vCPUs (AMD EPYC, Intel Xeon).", "r²SCAN relaxation, in the main cell, 125 runs: 39 to 531 s each on 8 vCPUs (AMD EPYC, Intel Xeon).", "HSE06 band edges, in the primitive cell (12 atoms): 15 s on 32 vCPUs (AMD EPYC).", "r²SCAN band edges, in the primitive cell, 2 runs (12 atoms): 4 to 33 s each on 32 vCPUs (AMD EPYC).", "HSE06 relaxation, in the main cell, 61 runs: 6 to 24 s each on one H100.", "r²SCAN relaxation, in the large cell, 8 runs: 4 to 10 s each on one H100.", "PBE0 relaxation, in the main cell, 8 runs: 5 to 11 s each on one H100.", "PBE0 band edges, in the primitive cell (12 atoms): 13 s on 32 vCPUs (AMD EPYC).", "HSE06 relaxation, in the main cell, 8 runs: 217 to 2,530 s each on 16 vCPUs (Intel Xeon).", "HSE06 band edges, in the primitive cell (12 atoms): 33 s on 16 vCPUs (Intel Xeon).", "PBE0 band edges, in the primitive cell (12 atoms): 25 s on 16 vCPUs (Intel Xeon)."]}